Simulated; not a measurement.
{"formula": "CuAuGa2S4", "space_group": "I-4", "property": "Seebeck coefficient against doping and temperature", "of": {"carriers": "holes"}, "method": {"name": "Boltzmann equation at a constant relaxation time, on r²SCAN's bands with spin–orbit coupling", "program": "The DFT code and BoltzTraP2 26.3.1", "known_error": "In our tests on 18 doped crystals with gaps under 1 eV in r²SCAN, it missed 76 measured coefficients by 24 μV/K in the median, and nine in ten by under 100."}, "notes": ["BoltzTraP2 interpolated the bands from 217 k-points that symmetry leaves distinct, and misses further points near the edges by about 1 meV.", "Each mass is that of one parabolic band with as many holes and the same conductivity or Seebeck coefficient. Those are of the holes alone, and count the undoped crystal's own among them.", "The values without an axis are for grains of all orientations side by side.", "While one sign of carrier conducts, the coefficient depends on how the relaxation time changes with energy, and not on its length. The second set of values has scattering in proportion to the density of states, which in doped crystals missed measurements by more, nearly always falling short, and sometimes had the wrong sign.", "Doping only moves the Fermi level in the static crystal's bands, which is crude at 10²¹ per cm³. Phonon drag and polarons are left out, and whether the crystal can be so doped or so heated isn't calculated.", "The remaining notes are on the crystal's structure and ground state.", "r²SCAN puts Cu's and Ag's filled d levels too high, so such a compound's gap is typically 0.6 to 1.1 eV too narrow, and can close."], "caution": "Some of these results are doubtful; see the notes after them.", "values": {"net_doping_per_cm3": [1e+18, 1e+19, 1e+20, 1e+21], "seebeck_coefficient_microvolt_per_K": {"300 K": [537, 345, 183, 78], "600 K": [681, 486, 297, 142], "900 K": [49, 540, 364, 186]}, "seebeck_coefficient_with_scattering_by_density_of_states_microvolt_per_K": {"300 K": [420, 229, 84, 25], "600 K": [456, 363, 182, 57], "900 K": [-477, -44, 245, 95]}, "seebeck_coefficient_by_axis_microvolt_per_K": {"a": {"300 K": [561, 367, 195, 78], "600 K": [689, 495, 303, 143], "900 K": [35, 544, 368, 188]}, "c": {"300 K": [510, 318, 167, 78], "600 K": [668, 473, 287, 140], "900 K": [75, 535, 358, 183]}}, "conductivity_over_relaxation_time_1e18_per_ohm_m_s": {"300 K": [0.026, 0.25, 2.3, 18], "600 K": [0.02, 0.2, 1.9, 17], "900 K": [0.04, 0.17, 1.6, 14]}, "conductivity_over_relaxation_time_by_axis_1e18_per_ohm_m_s": {"a": {"300 K": [0.021, 0.21, 2.0, 17], "600 K": [0.018, 0.18, 1.8, 16], "900 K": [0.038, 0.16, 1.5, 14]}, "c": {"300 K": [0.036, 0.35, 2.8, 20], "600 K": [0.024, 0.23, 2.2, 18], "900 K": [0.043, 0.19, 1.8, 16]}}, "undoped_seebeck_coefficient_microvolt_per_K": {"600 K": -512, "900 K": -346}, "undoped_seebeck_coefficient_with_scattering_by_density_of_states_microvolt_per_K": {"600 K": -631, "900 K": -404}, "undoped_seebeck_coefficient_by_axis_microvolt_per_K": {"a": {"600 K": -524, "900 K": -352}, "c": {"600 K": -490, "900 K": -336}}, "undoped_conductivity_over_relaxation_time_1e18_per_ohm_m_s": {"600 K": 0.0028, "900 K": 0.067}, "undoped_conductivity_over_relaxation_time_by_axis_1e18_per_ohm_m_s": {"a": {"600 K": 0.0027, "900 K": 0.066}, "c": {"600 K": 0.0029, "900 K": 0.07}}, "undoped_carriers_of_each_sign_per_cm3": {"600 K": 1.4e+16, "900 K": 4e+17}, "fermi_level_below_the_valence_band_top_eV": {"300 K": [-0.09, -0.03, 0.05, 0.18], "600 K": [-0.26, -0.14, -0.01, 0.15], "900 K": [-0.45, -0.28, -0.1, 0.1]}, "conductivity_mass_in_electron_masses": {"300 K": [1.1, 1.1, 1.2, 1.5], "600 K": [1.4, 1.4, 1.5, 1.7], "900 K": [1.7, 1.7, 1.8, 2.0]}, "seebeck_mass_in_electron_masses": {"300 K": [1.4, 1.5, 1.8, 2.7], "600 K": [2.2, 2.2, 2.3, 2.8], "900 K": [2.6, 2.6, 2.6, 2.8]}, "highest_power_factor_over_relaxation_time_1e10_W_per_m_K2_s": {"300 K": 11, "600 K": 33, "900 K": 50}, "doping_at_that_power_factor_per_cm3": {"300 K": 1e+21, "600 K": 1e+21, "900 K": 1e+21}, "seebeck_coefficient_at_that_power_factor_microvolt_per_K": {"300 K": 78, "600 K": 142, "900 K": 186}, "with_a_coefficient_of_at_least_100_microvolt_per_K": {"highest_power_factor_over_relaxation_time_1e10_W_per_m_K2_s": {"300 K": 11}, "doping_at_that_power_factor_per_cm3": {"300 K": 5e+20}, "seebeck_coefficient_at_that_power_factor_microvolt_per_K": {"300 K": 100}}, "gap_of_these_bands_eV": 0.77}, "structure": {"cell": {"a": 5.471, "c": 10.604}, "sites": [["Cu", "2a", 0, 0, 0], ["Au", "2c", 0, 0.5, 0.25], ["Ga", "2b", 0, 0, 0.5], ["Ga", "2d", 0, 0.5, 0.75], ["S", "8g", 0.2348, 0.2662, 0.882]], "relaxed_in": "r²SCAN", "starting_structure": "a calculated one from the Open Quantum Materials Database"}, "ground_state": {"method": "r²SCAN", "program": "dft", "energy_above_hull_meV_per_atom": 60, "magnetic_order": "none"}, "notes_on_the_results": {"notes": ["The undoped crystal's own electrons and holes change the coefficient by 10 μV/K or more up to 10¹⁹ per cm³ at 900 K, and the second set's often at heavier doping and lower temperature too. Those values hang on the gap, and on giving electrons and holes the same relaxation time. r²SCAN usually makes a gap too narrow. HSE06 gives these bands a gap of 1.59 eV.", "The bands have a gap of 0.77 eV, against a gap of 0.81 eV without spin–orbit coupling.", "Within 0.3 eV of their top, the valence bands have maxima at Γ (one valley), at Γ (one valley, 0.15 eV lower) and at Γ (one valley, 0.22 eV lower).", "The undoped values hang on the gap, and the coefficient above all on the assumption that electrons and holes have the same relaxation time. At 600 K they hold only for a perfect crystal, since a real one's defects can outnumber so few carriers. At 300 K the gap is too wide for the sums to give them.", "The highest power factor is sought among the dopings of 10¹⁷ to 10²¹ per cm³ that give the coefficient the carriers' own sign, and leave the Fermi level within 0.5 eV of the gap. At 300, 600 and 900 K it is still rising at one of those limits. At 300 K its coefficient is under 100 μV/K in size, so the carriers' own conduction of heat would leave a poor thermoelectric."]}, "run_times": {"this_property": ["r²SCAN+SOC single point with band energies, 4 runs (8 atoms, 128 k-points): from 5 s (bands at 15 k-points) to 32 s (bands at 97 k-points) on 16 vCPUs, summing to 84 s.", "BoltzTraP2, band interpolation and Boltzmann transport (8 atoms, 12 bands, 217 irreducible k-points): 11 s on 4 vCPUs (AMD EPYC).", "BoltzTraP2, band interpolation and search for valleys (8 atoms, 12 bands, 217 irreducible k-points): 10 s on 4 vCPUs (AMD EPYC).", "Together these used 24 vCPU-minutes."]}}